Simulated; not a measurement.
{"step": "CH3O* → HCHO* + H*", "face": "Ir(211)", "about": "Part of a network of reactions for the thermal atomic layer deposition of Ir on itself. The slab was cut from the crystal at rev-vdW-DF2's lattice (a = 3.859 Å), and is 8.5 Å thick, with its lowest 50% of atoms held. It has (111) terraces three atoms wide, between (100) steps. In rev-vdW-DF2's tests of this slab with Cl, CO and an adatom, a finer k-mesh than the energies' moved an energy of adsorption by up to 0.008 eV (0.4%), a wider cell (where the site was the same) by 0.009 eV (0.5%), and more held layers by 0.02 eV (1.2%), where the percentages are of those energies' mean size.", "method": "Plane-wave PAW DFT in our DFT code. rev-vdW-DF2 made the structures and vibrations, from starts that learned potentials proposed, and r²SCAN+rVV10, optB88-vdW and RPBE are single points on those structures. optB88-vdW is close kin to rev-vdW-DF2, so their agreement shows little, and RPBE has no dispersion, so it binds large fragments too weakly. A star marks what is adsorbed. Each fragment is alone in its cell on a clean face, where a film that grows is crowded and rough. Energies are electronic, with no zero-point energy unless they say so. The slab is Ir72, with its lowest 36 atoms held, in a cell of 1.09 nm² by 25 Å, with a dipole correction. Its k-mesh is 2×2 shifted for structures and 3×3 shifted for energies, which are extrapolated from a Gaussian smearing of 0.2 eV. Each energy had a search for lower electronic states. rev-vdW-DF2's also tested for a magnet, and the other methods have spin only where it found one. Wavenumbers are with the slab held still, so by the reduced mass the stretch of a bond to one of its atoms is too low, by up to about half where that atom is much the lighter. Reactants and products are each at their lowest found, and apart, from runs that aren't among those timed here. Atoms count as bonded within 1.22 times the sum of their covalent radii plus 0.1 Å, and hollows of different stacking aren't told apart.", "search": "The learned potential PET-MAD began 18 scans and 40 guesses with the bonds half made, and refined the lowest, which it also tried at 24 other places. Another learned potential climbed from 32 copies of the lowest tops. DFT tried 2 of the lowest paths, and a lower one may exist. Moves between sites and conformers are taken to be faster than the step. One calculator jumped between all these structures, which is the likely cause of any warning on its trajectory's energy.", "known_errors": ["Against 15 barriers of small molecules on Ru, Rh, Ir and NiAl, derived from measurements (three are those of functionals that match molecular beams, one of them RPBE), the mean absolute error was 0.41 eV (46% of the mean size) in rev-vdW-DF2, 0.50 (55%) in r²SCAN+rVV10, 0.35 (39%) in optB88-vdW and 0.16 (18%) in RPBE. On average rev-vdW-DF2 put the 7 from the gas 0.56 eV (77%) too low, the 5 splittings on the surface 0.29 eV (31%) too low and the 3 recombinations 0.28 eV (22%) too high. In rev-vdW-DF2, 29 differences between them of over 0.2 eV (0.87 on average) were 58% off, and 86% had the right sign. So rev-vdW-DF2 missed our pass mark (0.2 eV and 25%, with differences under 50% off and 85% right in sign). RPBE met it. Trends between faces are barely tested. No measured case had a halogen, a precursor or a large ligand, or was on Mo or a silicide.", "A random 162 steps were searched again on PET-MAD alone, about three times as hard and from another seed. In rev-vdW-DF2 its top was over 0.1 eV lower (about 14% of a typical barrier) in 24, and that much higher in 11. Only 10 of the lower ones were converged saddles that lead to the products, and those were at most 0.5 eV lower.", "As a test of the program alone, VASP made r²SCAN+rVV10 single points on the same structures for 1099 steps of smaller fragments without spin. Its barriers differed from our DFT code's by a mean 0.004 eV (0.6% of their mean size), and by at most 0.03."], "outcome": "The top is a saddle that was converged on DFT's forces, with a negative curvature along its mode. DFT relaxations from its two sides gave the structures before and after it. Those could stop at 0.05 eV/Å, so either may be a shelf and no true minimum.", "top_above_the_reactants_eV": {"rev-vdW-DF2": 0.43, "r²SCAN+rVV10": 0.4, "optB88-vdW": 0.53, "RPBE": 0.44, "range": "0.13 eV, 29% of their mean size (0.13 eV without RPBE)"}, "reaction_energy_eV": {"rev-vdW-DF2": -0.49, "r²SCAN+rVV10": -0.56, "optB88-vdW": -0.39, "RPBE": -0.45, "range": "0.17 eV, 36% of their mean size (0.17 eV without RPBE)", "signs": "agree"}, "rates": {"about": "By transition-state theory, at kT/h over the highest in free energy of the top and the two sides, with no tunnelling, diffusion or count of equivalent paths. Where two fragments meet, a constant is per site, and is to be multiplied by both coverages. The adsorbate's atoms vibrate harmonically on a rigid slab, with imaginary modes and those under 50 cm⁻¹ raised to that, which understates the entropy of what is loosely bound.", "°C": [200, 300, 400], "forward": {"rev-vdW-DF2_zero_point_change_to_the_top_eV": -0.15, "rev-vdW-DF2_prefactor_over_the_top_at_300_°C_per_s": "2.9e+12", "log10_rate_constant_per_s": {"rev-vdW-DF2": [9.5, 10.0, 10.4], "r²SCAN+rVV10": [9.7, 10.3, 10.6], "optB88-vdW": [8.4, 9.2, 9.7], "RPBE": [9.3, 9.9, 10.3], "range": [1.3, 1.1, 0.9], "range_without_RPBE": [1.3, 1.1, 0.9]}}, "backward": {"rev-vdW-DF2_zero_point_change_to_the_top_eV": 0.01, "rev-vdW-DF2_prefactor_over_the_top_at_300_°C_per_s": "9.7e+12", "log10_rate_constant_per_s": {"rev-vdW-DF2": [3.1, 4.8, 6.1], "r²SCAN+rVV10": [2.6, 4.4, 5.7], "optB88-vdW": [3.1, 4.9, 6.1], "RPBE": [3.3, 5.1, 6.3], "range": [0.7, 0.7, 0.6], "range_without_RPBE": [0.5, 0.5, 0.4]}}}, "in_rev-vdW-DF2": {"apart": {"CH3O*": "O to 2 Ir", "HCHO*": "C to 1 Ir; O to 1 Ir", "H*": "H to 2 Ir"}, "along_the_path": {"before": {"eV_against_the_top_on_the_structures_mesh": -0.12, "parting_C1–H4_Å": 1.19, "bonded": "H to 1 Ir; O to 1 Ir"}, "top": {"eV_against_the_top_on_the_structures_mesh": 0.0, "parting_C1–H4_Å": 1.51, "bonded": "C to 1 Ir; H to 1 Ir; O to 1 Ir"}, "after": {"eV_against_the_top_on_the_structures_mesh": -0.83, "parting_C1–H4_Å": 2.49, "bonded": "C to 1 Ir; H to 2 Ir; O to 1 Ir"}}, "at_the_top": {"bonds_to_the_slab_Å": {"C1–Ir(s)": [2.32], "H4–Ir(s)": [1.65], "O5–Ir(s)": [1.97]}, "own_bonds_Å": {"C1–H2": 1.1, "C1–H3": 1.11, "C1–O5": 1.36}, "bader_charge_e": -0.31, "bader_charges_e": {"C1": 0.5, "H2": 0.07, "H3": 0.08, "H4": -0.01, "O5": -0.95}, "work_function_eV": {"clean": 5.53, "with_it": 5.21}, "d_band_centre_of_the_bonded_atoms_when_clean_eV": -1.9, "largest_move_of_a_slab_atom_Å": 0.08, "wavenumbers_cm-1": "695i 87 191 214 362 459 585 729 1026 1131 1192 1393 1994 2872 2943", "structure_Å": "C1 0.00 0.00 2.03; H2 -0.39 0.05 3.06; H3 0.38 0.99 1.71; H4 -1.44 -0.31 1.69; O5 0.88 -1.03 1.89; Ir(s) -1.24 -0.02 0.07; Ir(s) 0.89 -1.76 0.06"}}, "run_times": ["a search for a fragment's poses with the learned potential PET-MAD (77 atoms): 185 s on 16 vCPUs (Intel Xeon).", "a search for a step's saddles with the learned potential PET-MAD (77 atoms): 774 s on 16 vCPUs (Intel Xeon).", "rev-vdW-DF2 search for a saddle and its ends in our DFT code, with the learned potential PET-MAD choosing the steps (77 atoms): 1,162 s on 16 vCPUs (Intel Xeon).", "rev-vdW-DF2 relaxation of a slab in our DFT code (72 atoms): 37 s on 16 vCPUs (AMD EPYC).", "rev-vdW-DF2 single point on a slab in our DFT code, with a search for lower electronic states, 3 runs (72 to 77 atoms): 23 to 522 s each on 16 vCPUs (AMD EPYC, Intel Xeon).", "r²SCAN+rVV10 single point on a slab in our DFT code, with a search for lower electronic states, 2 runs (72 to 77 atoms): 120 to 342 s each on 16 vCPUs (AMD EPYC, Intel Xeon).", "optB88-vdW single point on a slab in our DFT code, with a search for lower electronic states, 2 runs (72 to 77 atoms): 48 to 147 s each on 16 vCPUs (AMD EPYC, Intel Xeon).", "RPBE single point on a slab in our DFT code, with a search for lower electronic states, 2 runs (72 to 77 atoms): 37 to 180 s each on 16 vCPUs (AMD EPYC, Intel Xeon).", "searches for saddles and their ends with a learned potential, and not DFT (77 atoms): 29 s on one shared H100.", "rev-vdW-DF2 force constants of an adsorbate by finite differences in our DFT code (77 atoms): 534 s on 16 vCPUs (AMD EPYC)."]}